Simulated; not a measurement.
{"formula": "Cu2CdSnSe2S2", "space_group": "C2", "property": "orbital make-up of the electronic states", "method": {"name": "r²SCAN, with Löwdin's projections of the states", "program": "our DFT code", "known_error": "In our tests on 61 crystals, our DFT code and VASP agreed within 0.05 eV on a centre and 1 point on a share nine times in ten, but another choice of orbitals often changes a share by 10 to 60% of itself, and typically moves a centre by 0.1 eV, or by 0.3 for an early metal's d and 0.7 for a metal's p."}, "notes": ["Our DFT code projects the states on free atoms' orbitals, made orthogonal by Löwdin's method, and our own script averages over energy, so counts and shares are approximate.", "A shell's centre is the mean energy of the middle 80% of its filled states, over all its element's atoms, and its marks are the means around their 10% and 90% points. Its count includes its share of the bonds, so a formally empty shell has one too.", "In our tests against measurement (in arXiv:1505.05245 and arXiv:2007.11150), r²SCAN put the d states of Zn and Cd 1.6 to 3.2 eV too high.", "Energies are from the valence-band top, and states are counted down to −12 eV, or −17 for Cd 4d, Sn 5s, Sn 5p, Se 4p and S 3p. A shell may have gaps between its marks, so its centre is a mean and needn't be a level. Weight in a distant band can pull a mark far out, and the centre too.", "The shares of the highest filled and the lowest empty state are means over any states that are degenerate with them. Those within 0.3 eV can differ, since a flatter band nearby can outweigh that state.", "These states are calculated without spin–orbit coupling, which would split Se 4p and Sn 5p.", "The remaining notes are on the crystal's structure and ground state.", "r²SCAN puts Cu's and Ag's filled d levels too high, so such a compound's gap is typically 0.6 to 1.1 eV too narrow, and can close."], "caution": "Some of these results are doubtful; see the notes after them.", "values": {"filled_shells": {"Cu 3d": {"electrons_per_atom": 9.8, "centre_eV": -1.82, "lower_mark_eV": -3.7, "upper_mark_eV": -0.7}, "Cd 4d": {"electrons_per_atom": 10.0, "centre_eV": -8.96, "lower_mark_eV": -9.1, "upper_mark_eV": -8.6}, "Sn 5s": {"electrons_per_atom": 1.3, "centre_eV": -8.8, "lower_mark_eV": -14.5, "upper_mark_eV": -4.5}, "Sn 5p": {"electrons_per_atom": 2.0, "centre_eV": null, "lower_mark_eV": null, "upper_mark_eV": -1.9}, "Se 4p": {"electrons_per_atom": 4.8, "centre_eV": -3.52, "lower_mark_eV": -5.9, "upper_mark_eV": -0.9}, "S 3p": {"electrons_per_atom": 4.9, "centre_eV": -4.06, "lower_mark_eV": -6.2, "upper_mark_eV": -1.2}}, "shares_within_0.3_eV_of_the_valence_band_top_percent": {"Cu 3d": 49, "Se 4p": 25, "S 3p": 21, "Sn 5p": 1, "the rest": 3}, "shares_within_0.3_eV_of_the_conduction_band_bottom_percent": {"Se 4p": 18, "Sn 5s": 16, "S 3p": 14, "Cu 3d": 9, "the rest": 43}, "shares_of_the_highest_filled_state_percent": {"Cu 3d": 47, "S 3p": 27, "Se 4p": 24, "Cd 4d": 1, "the rest": 2}, "shares_of_the_lowest_empty_state_percent": {"Sn 5s": 18, "Se 4p": 14, "S 3p": 9, "Cu 3d": 4, "the rest": 55}}, "structure": {"cell": {"a": 12.514, "b": 5.706, "c": 5.722, "beta": 116.73}, "sites": [["Cu", "4c", 0.2497, 0, 0.7203], ["Cd", "2a", 0, 0.992, 0], ["Sn", "2b", 0, 0.5105, 0.5], ["Se", "4c", 0.143, 0.2598, 0.8858], ["S", "4c", 0.1374, 0.7453, 0.3945]], "relaxed_in": "r²SCAN", "starting_structure": "a calculated one from the Open Quantum Materials Database"}, "ground_state": {"method": "r²SCAN", "program": "our DFT code", "energy_above_hull_meV_per_atom": 16, "magnetic_order": "none"}, "notes_on_the_results": {"notes": ["Part of Sn 5p lies far down, among the s bands, which pull its lower mark down to −13.8 eV, and can pull its centre too, which comes out at −6.18 eV, so neither is given as a value.", "At the conduction-band bottom the band is so light that few k-points lie near it, so the shares within 0.3 eV of it may be off by 10 points.", "The rest of the states lies in shells that aren't named, such as most elements' outer s, or in no orbital, as between the atoms. At the conduction-band bottom it is so large that the named shells are a poor description. Most metals' empty p shells aren't projected on, so their neighbours' counts and shares take in part of that weight."]}, "run_times": {"this_property": ["Our DFT code, r²SCAN single point with density of states (8 atoms, 6×6×6 k-mesh, 11×11×11 k-mesh for the density of states): 53 s on 16 vCPUs (AMD EPYC)."]}}